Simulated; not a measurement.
{"property": "core-level binding energies and their shifts (XPS)", "surface": "Si₀.₅Ge₀.₅(100), with OH on each dimer's Si and H on its Ge, on alternate sides of the row", "species": "What this step leaves on the surface.", "step": "First ligand exchange, on Si₀.₅Ge₀.₅(100), with OH on each dimer's Si and H on its Ge, on alternate sides of the row: MoO₂Cl₂ binds at O–H and loses Cl as HCl", "equation": "O–H* + MoO₂Cl₂ → O–MoO₂Cl* + HCl", "notation": "A star marks what is bound to the surface.", "molecules": ["MoO₂Cl₂, dichlorodioxomolybdenum", "HCl, hydrogen chloride"], "structure_from": "r²SCAN+rVV10 in our DFT code relaxed it, after a search with a learned potential. In that functional the step's energy is -0.46 eV, where a negative one is downhill. That doesn't show that the step occurs, and the product may have lower forms.", "series": ["Core levels after a step on several surfaces: MoO₂Cl₂ binds at X–H and loses Cl as HCl, changing the surface"], "slab": "The slab was cut from the bulk crystal, with 7 atomic layers and an H-capped back. The lowest 2 layers and their H are held. The best arrangements from annealing with the learned potential PET-MAD-S were at most 0.01 eV lower in DFT. Here its cell has 28 Si, 28 Ge, 6 O, 23 H, Mo and Cl in all, on 1.22 nm², which makes 0.82 of the added species per nm². The alloy is one random arrangement, with each layer half Ge and every dimer Si–Ge, whereas Ge gathers at a real face.", "definition": "A binding energy is the energy that takes one electron out of that atom's core shell, with the other electrons relaxed and the nuclei held, as in the main line of an X-ray photoelectron spectrum (XPS). It counts from the clean face's vacuum level, with the substrate's own lines held where they are on the clean face, as spectra are aligned in practice. A measured spectrum counts from the sample's Fermi level, and so lies several eV lower, so it's the distances between the lines here, the substrate's included, that compare with one. A shift is this line less the other, so that a positive one is a higher binding energy. Its initial-state part is the change in the depth of the shell's Kohn–Sham level without a hole, and its final-state part is the rest, which is negative where the hole is better screened. Satellites, multiplets and vibrations are left out.", "method": "Plane-wave PAW DFT in VASP 6.6.1, in r²SCAN, HSE06 and PBEsol, all on that one structure, with a cutoff of 450 eV, real-space projectors, Gaussian smearing of 0.05 eV, a shifted 2×2 mesh, and the Coulomb kernel cut off across the vacuum. The PAW files are Si_GW, Ge_d, O, H, Mo_sv and Cl_GW. Each energy is the difference of two self-consistent total energies, with and without the hole (ΔSCF). The hole is spherical and has no spin, and the rest of the core is frozen. The runs have no spin. The electron leaves the slab. Our own classical correction turns the thin slab, with a hole in every cell, into a thick solid with one hole. It treats the hole as a charge in a layered dielectric (after Komsa and Pasquarello, Phys. Rev. Lett. 110, 095505, 2013), whose permittivity is the slab's own answer to a field in r²SCAN. With a hole the bands' fillings are held, with few or no empty bands, so VASP's warnings of too few bands and of their order are expected. The energy is minimised until a step gains under 3 meV, or for at most 16 steps (twice, if those still gain over 30), in PBEsol from the ground state's orbitals, and then in each other functional from the last one's. That aims at the state which grows out of the ground state, though where the hole pulls an empty level down, electrons can drift into it. Ge's 3d shell is in the valence, so a hole in its 3p shell stands in for one in 3d. HSE06 took one point of that mesh, plus r²SCAN's change from there to the whole mesh. Charges are Bader's, from critic2, and count the hole's own. They're only a rough guide to a shift, since a hole makes its atom's basin swell, and the border between two atoms of one element moves easily. So a species' gain of Bader electrons overstates what the hole draws from the slab, most of all where its atom is bonded to the surface. A bond here is a distance within about 0.4 Å of the sum of two covalent radii.", "scale": "", "known_errors": "Our lab check was on bare and ended faces of Si, Ge, diamond and SiC, small organic molecules on Si and Ge, and bare III–V faces. r²SCAN missed 31 measured shifts between two lines of one element in one sample by 0.12 eV on average, or 25% of their mean size (HSE06 by 0.12 eV and PBEsol by 0.14 eV), and by 0.6 at most, and had the right sign in 24 of the 25 of 0.2 eV or more. It missed 6 distances between lines of unlike elements by 0.17 eV on average, or 0.06% (HSE06 by 0.16 eV and PBEsol by 0.24 eV), and by 0.3 at most. In a change of those from one species or surface to another it missed by 0.23 eV, or 25% of the changes' mean size. That met our own marks. It had no case like this one, with such a species on this sort of substrate, so these values' errors may be larger. A transition metal's own line in a compound is less sure: r²SCAN missed 6 measured shifts of Ti, Cr, Fe and Co between gases by 0.45 eV on average, or 18% (HSE06 by 0.30 eV). The scale of Mo is set in a metallic crystal, and carries over to other materials less well. On such scales r²SCAN's binding energies of gases were off from measurements by -0.1 to +0.1 eV for Sn, -1.2 to -0.3 eV for Ti, -1.1 to -0.3 eV for Cr, +0.3 to +0.4 eV for Fe and +0.2 to +0.9 eV for Co (at most 0.3%), and no other element was tested. A distance between such a line and another element's has that error too, and shifts between like compounds should be surer. On the molecules by which we chose the PAW files, r²SCAN's shifts differed on average from those of all-electron PySCF, whose whole core relaxes, by 0.17 eV for Mo (3%; 4 molecules; 0.04 eV in the final-state part alone), 0.09 eV for Cl (3%; 7 molecules; 0.03 eV in the final-state part alone), 0.03 eV for O (2%; 8 molecules; 0.05 eV in the final-state part alone), 0.04 eV for Ge (1%; 5 molecules; 0.10 eV in the final-state part alone) and 0.18 eV for Si (7%; 6 molecules; 0.11 eV in the final-state part alone). In tests on a few insulators and semiconductors, a line moved by 0.03 eV on average and 0.16 at most with the holes twice as far apart, at the same coverage (21 holes, in PBEsol); by 0.03 eV on average and 0.10 at most with a thicker slab (9 holes, in PBEsol); by 0.01 eV on average and 0.08 at most with a finer k-mesh (15 holes, in PBEsol); by 0.03 eV on average and 0.13 at most with a cutoff of 600 eV and exact projectors (9 holes, in r²SCAN). Between our thin slabs of one compound, the distance of the substrate's own lines from each other varies by up to about 0.4 eV (0.7 in SrTiO₃). No shift of a surface species from a free molecule was checked against measurements, and such a one also has the error of the face's vacuum level. The lines are for this coverage, and include the field of the species in the other cells. In three PBEsol tests outside metals, a quarter of the coverage moved a line by 0.14 to 0.37 eV, or 14 to 27% of the species' change to the vacuum level. A line also depends on its structure: bonds 0.02 Å shorter moved one molecule's Hf 4f by 0.22 eV.", "substrate": {"about": "Its own lines are of a hole on one atom near the clean slab's middle, which is only 6 Å under its outermost atoms, moved by their initial-state shifts to the mean of that element's atoms there.", "binding_energy_eV": {"Si 2p3/2": {"r²SCAN": 103.64, "HSE06": 103.74, "PBEsol": 103.76}, "Ge 3d5/2": {"r²SCAN": 33.32, "HSE06": 33.42, "PBEsol": 33.37}}, "standard_deviation_of_those_atoms'_levels_in_r²SCAN_eV": {"Si": 0.15, "Ge": 0.1}, "electronic_permittivity_in_the_slab's_middle_in_r²SCAN": 12.5, "change_of_the_vacuum_level_from_the_clean_face's_in_r²SCAN_eV": 0.38}, "lines": [{"line": "Mo 3d5/2", "atom": "Mo1", "which_is": "Mo in ClMoO2, bonded to 2 O and Cl, and to O of the surface", "atoms_like_it_with_itself": 1, "bond_lengths_ang": {"O": [1.7, 1.7], "Cl": [2.25], "surface O": [1.83]}, "height_over_the_clean_face's_outermost_heavy_atom_ang": 1.0, "doubt": "Its energy was slow to settle, probably as electrons drifted into a level that the hole pulls down. So every functional's value may include some or all of that transfer, and a measured line may be split, or lie higher. The functionals differ by over 1 eV, which is far more than usual.", "binding_energy_eV": {"r²SCAN": 236.16, "HSE06": 236.97, "PBEsol": 235.78}, "shifts": [{"from": "free MoO2Cl2's Mo bonded to 2 O and 2 Cl", "eV": {"r²SCAN": -3.46, "HSE06": -3.31, "PBEsol": -3.36}, "initial-state_part_in_r²SCAN_eV": -0.45, "final-state_part_in_r²SCAN_eV": -3.01}], "in_r²SCAN": {"bader_charge_without_and_with_the_hole_e": [2.55, 2.18], "species'_gain_of_bader_electrons_with_the_hole": 0.8, "correction_for_the_hole's_images_already_included_eV": 2.48}}, {"line": "Cl 2p3/2", "atom": "Cl2", "which_is": "Cl in ClMoO2, bonded to Mo", "atoms_like_it_with_itself": 1, "bond_lengths_ang": {"Mo": [2.25]}, "height_over_the_clean_face's_outermost_heavy_atom_ang": 3.2, "doubt": "Its energy was slow to settle, probably as electrons drifted into a level that the hole pulls down. So every functional's value may include some or all of that transfer, and a measured line may be split, or lie higher. ", "binding_energy_eV": {"r²SCAN": 204.26, "HSE06": 204.44, "PBEsol": 204.24}, "shifts": [{"from": "free MoO2Cl2's Cl bonded to Mo", "eV": {"r²SCAN": -2.28, "HSE06": -2.15, "PBEsol": -2.33}, "initial-state_part_in_r²SCAN_eV": -0.54, "final-state_part_in_r²SCAN_eV": -1.74}], "in_r²SCAN": {"bader_charge_without_and_with_the_hole_e": [-0.48, 0.13], "species'_gain_of_bader_electrons_with_the_hole": 0.43, "correction_for_the_hole's_images_already_included_eV": 3.05}}, {"line": "O 1s", "atom": "O3", "which_is": "O in ClMoO2, bonded to Mo", "atoms_like_it_with_itself": 2, "bond_lengths_ang": {"Mo": [1.7]}, "hydrogen_bonds": ["accepted from O, 2.07 Å from the H"], "height_over_the_clean_face's_outermost_heavy_atom_ang": 0.7, "doubt": "Its energy was slow to settle, probably as electrons drifted into a level that the hole pulls down. So every functional's value may include some or all of that transfer, and a measured line may be split, or lie higher. ", "binding_energy_eV": {"r²SCAN": 535.5, "HSE06": 535.66, "PBEsol": 535.59}, "shifts": [{"from": "free MoO2Cl2's O bonded to Mo", "eV": {"r²SCAN": -2.89, "HSE06": -2.78, "PBEsol": -2.88}, "initial-state_part_in_r²SCAN_eV": -0.66, "final-state_part_in_r²SCAN_eV": -2.23}], "in_r²SCAN": {"bader_charge_without_and_with_the_hole_e": [-0.85, -0.58], "species'_gain_of_bader_electrons_with_the_hole": 0.51, "correction_for_the_hole's_images_already_included_eV": 2.66}}, {"line": "O 1s", "atom": "O4", "which_is": "surface O bonded to Si, and to Mo of the species", "atoms_like_it_with_itself": 1, "bond_lengths_ang": {"Si": [1.69], "species Mo": [1.83]}, "height_over_the_clean_face's_outermost_heavy_atom_ang": 0.0, "doubt": "Its energy was slow to settle, probably as electrons drifted into a level that the hole pulls down. So every functional's value may include some or all of that transfer, and a measured line may be split, or lie higher. ", "binding_energy_eV": {"r²SCAN": 536.46, "HSE06": 536.5, "PBEsol": 536.47}, "in_r²SCAN": {"bader_charge_without_and_with_the_hole_e": [-1.3, -0.81], "correction_for_the_hole's_images_already_included_eV": 2.7}}], "agreement_of_the_functionals": {"shifts_whose_sign_they_agree_on": 3, "shifts_whose_sign_they_disagree_on": 0, "their_mean_span": "0.15 eV, or 5% of the shifts' mean size"}, "clean_face's_top_atoms'_binding_energies_in_r²SCAN_eV": ["O bonded to H and Si, 0.0 Å deep: 536.54"], "structure": {"about": "In Å, with z along the outward normal. The atoms with lines are numbered, and the rest of the species and the slab's nearest atoms follow.", "cell_ang": [[11.067, 0.0, 0.0], [0.0, 11.067, 0.0], [0.0, 0.0, 24.0]], "atoms": ["Mo1 0.00 0.00 0.00", "Cl2 -0.33 0.42 2.19", "O3 -0.32 -1.63 -0.34", "O4 -1.09 1.04 -1.05", "O 1.62 0.31 -0.42", "Si -1.49 1.49 -2.63", "H -0.61 -3.63 -0.79", "H 3.71 0.75 -0.75", "H 2.00 -2.18 -1.10", "O -0.87 -4.52 -1.06", "O 4.63 0.92 -1.00", "Ge -2.38 -0.38 -3.83", "Ge 0.39 2.41 -3.76", "Ge -3.23 3.21 -2.56", "H -3.60 3.53 -1.10", "H -3.82 -1.62 -1.07", "Ge 2.37 -2.46 -2.57"]}, "run_times": ["the ground state of a slab in VASP, in PBEsol and then r²SCAN, with its answer to a field (87 atoms): 777 s on 16 vCPUs (AMD EPYC).", "the ground state of a slab in VASP, in PBEsol and then r²SCAN and then HSE06 (87 atoms): 985 s on 16 vCPUs (Intel Xeon).", "a core hole of a slab in VASP, in PBEsol and then r²SCAN, 4 runs (87 atoms): 431 to 654 s each on 16 vCPUs (AMD EPYC, Intel Xeon).", "a core hole of a slab in VASP, in PBEsol and then r²SCAN and then HSE06, 4 runs (87 atoms): 952 to 1,654 s each on 16 vCPUs (AMD EPYC)."]}